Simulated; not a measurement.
{"formula": "C4H6Cl4N2Te", "space_group": "P-1", "property": "electric field gradients and quadrupole couplings", "method": {"name": "r²SCAN+rVV10", "program": "dft", "known_error": "In our tests on 74 crystals, 83 quadrupole couplings of various elements lay typically 10% from the measured ones, and within 25% four times in five, though small ones can be far off."}, "notes": ["The gradients are for atoms at rest. Vzz is the tensor's principal value of largest size. A coupling is the size of eQVzz/h, for the isotope's tabulated quadrupole moment Q (Stone, IAEA, INDC(NDS)-0833, 2021). A site's number counts its element's sites in the structure's order.", "Spin–orbit coupling is left out, which can move the gradients at and beside Te. In our tests it moved some heavy elements' by next to nothing, and Bi's in Bi₂Se₃ by over half.", "Our tests had no ²H, and no ¹⁴N in a molecule. Where water or a CH₃, NH₃ or NH₄ group turns, a measured coupling is an average, and can be far smaller.", "The remaining notes are on the crystal's structure and ground state.", "In a crystal of molecules, the gap in r²SCAN+rVV10 was typically 35 to 45% narrower than by G₀W₀ in our tests.", "With spin–orbit coupling a gap in r²SCAN+rVV10 is usually too narrow, so it needn't be nearer the real one than the gap without."], "structure": {"cell": {"a": 5.844, "b": 7.284, "c": 12.419, "alpha": 89.24, "beta": 89.24, "gamma": 84.47}, "sites": [["C", "2i", 0.0086, 0.1043, 0.1174], ["C", "2i", 0.0358, 0.7612, 0.4944], ["C", "2i", 0.148, 0.2366, 0.4273], ["C", "2i", 0.1915, 0.7716, 0.9061], ["H", "2i", 0.098, 0.1702, 0.3541], ["H", "2i", 0.1586, 0.6873, 0.977], ["H", "2i", 0.185, 0.3772, 0.4075], ["H", "2i", 0.2335, 0.6822, 0.8375], ["H", "2i", 0.3019, 0.1602, 0.4599], ["H", "2i", 0.3364, 0.851, 0.9216], ["N", "2i", 0.171, 0.0056, 0.1343], ["N", "2i", 0.1851, 0.7589, 0.4326], ["Te", "2i", 0.4246, 0.7546, 0.2488], ["Cl", "2i", 0.2191, 0.5006, 0.1745], ["Cl", "2i", 0.3372, 0.2612, 0.9053], ["Cl", "2i", 0.3415, 0.4703, 0.654], ["Cl", "2i", 0.3499, -0.0008, 0.6774]], "relaxed_in": "r²SCAN+rVV10", "starting_structure": "a measured one from the Crystallography Open Database"}, "values": {"sites": {"C1": {"Vzz_1e21_V_per_m2": -4.37, "asymmetry": 0.02}, "C2": {"Vzz_1e21_V_per_m2": -4.29, "asymmetry": 0.03}, "C3": {"Vzz_1e21_V_per_m2": 2.26, "asymmetry": 0.14}, "C4": {"Vzz_1e21_V_per_m2": 2.3, "asymmetry": 0.03}, "H1": {"Vzz_1e21_V_per_m2": 2.76, "asymmetry": 0.04, "isotope": "2H", "quadrupole_coupling_size_MHz": 0.191, "highest_NQR_line_MHz": 0.145}, "H2": {"Vzz_1e21_V_per_m2": 2.69, "asymmetry": 0.04, "isotope": "2H", "quadrupole_coupling_size_MHz": 0.186, "highest_NQR_line_MHz": 0.142}, "H3": {"Vzz_1e21_V_per_m2": 2.75, "asymmetry": 0.05, "isotope": "2H", "quadrupole_coupling_size_MHz": 0.19, "highest_NQR_line_MHz": 0.145}, "H4": {"Vzz_1e21_V_per_m2": 2.74, "asymmetry": 0.05, "isotope": "2H", "quadrupole_coupling_size_MHz": 0.19, "highest_NQR_line_MHz": 0.144}, "H5": {"Vzz_1e21_V_per_m2": 2.72, "asymmetry": 0.03, "isotope": "2H", "quadrupole_coupling_size_MHz": 0.188, "highest_NQR_line_MHz": 0.143}, "H6": {"Vzz_1e21_V_per_m2": 2.75, "asymmetry": 0.04, "isotope": "2H", "quadrupole_coupling_size_MHz": 0.19, "highest_NQR_line_MHz": 0.145}, "N1": {"Vzz_1e21_V_per_m2": -5.86, "asymmetry": 0.06, "isotope": "14N", "quadrupole_coupling_size_MHz": 2.9, "highest_NQR_line_MHz": 2.22}, "N2": {"Vzz_1e21_V_per_m2": -5.96, "asymmetry": 0.05, "isotope": "14N", "quadrupole_coupling_size_MHz": 2.94, "highest_NQR_line_MHz": 2.25}, "Te": {"Vzz_1e21_V_per_m2": 18.9, "asymmetry": 0.6}, "Cl1": {"Vzz_1e21_V_per_m2": 18.3, "asymmetry": 0.07, "Vzz_axis": "towards a neighbouring Te", "isotope": "35Cl", "quadrupole_coupling_size_MHz": 36.1, "highest_NQR_line_MHz": 18.1}, "Cl2": {"Vzz_1e21_V_per_m2": 27.8, "asymmetry": 0.06, "Vzz_axis": "towards a neighbouring Te", "isotope": "35Cl", "quadrupole_coupling_size_MHz": 54.8, "highest_NQR_line_MHz": 27.4}, "Cl3": {"Vzz_1e21_V_per_m2": 27.2, "asymmetry": 0.05, "Vzz_axis": "towards a neighbouring Te", "isotope": "35Cl", "quadrupole_coupling_size_MHz": 53.7, "highest_NQR_line_MHz": 26.9}, "Cl4": {"Vzz_1e21_V_per_m2": 17.8, "asymmetry": 0.03, "Vzz_axis": "towards a neighbouring Te", "isotope": "35Cl", "quadrupole_coupling_size_MHz": 35.2, "highest_NQR_line_MHz": 17.6}}}, "ground_state": {"method": "r²SCAN+rVV10", "program": "dft", "energy_above_hull_meV_per_atom": 273, "magnetic_order": "none"}, "notes_on_the_results": {"notes": ["By Löwdin's projections, Cl1's p orbital along the axis of Vzz holds 1.59 electrons, and the two across it 1.94 each on average; Cl2's p orbital along the axis of Vzz holds 1.45 electrons, and the two across it 1.94 each on average; Cl3's p orbital along the axis of Vzz holds 1.46 electrons, and the two across it 1.94 each on average. These counts move charge from anions to cations, so they compare only between sites with like neighbours, and to about 0.03 electron. In our tests such counts followed large changes of a gradient, but not always those of about 10%.", "The remaining notes are on the crystal's structure and ground state.", "Its volume ends 5% smaller than in the measured structure from which it began. The calculation leaves out thermal and zero-point expansion."]}, "run_times": {"this_property": ["r²SCAN+rVV10 single point with electric field gradients (34 atoms, 80 k-points): 21 s on 16 vCPUs (AMD EPYC).", "r²SCAN+rVV10 single point (34 atoms, 80 k-points): 32 s on 16 vCPUs (AMD EPYC).", "Together these used 14 vCPU-minutes."]}}